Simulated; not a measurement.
{"formula": "YNi2Zn", "space_group": "P6_3/mmc", "property": "orbital make-up of the electronic states", "method": {"name": "r²SCAN, with Löwdin's projections of the states", "program": "our DFT code", "known_error": "In our tests on 61 crystals, our DFT code and VASP agreed within 0.05 eV on a centre and 1 point on a share nine times in ten, but another choice of orbitals often changes a share by 10 to 60% of itself, and typically moves a centre by 0.1 eV, or by 0.3 for an early metal's d and 0.7 for a metal's p."}, "notes": ["Our DFT code projects the states on free atoms' orbitals, made orthogonal by Löwdin's method, and our own script averages over energy, so counts and shares are approximate.", "A shell's centre is the mean energy of the middle 80% of its filled states, over all its element's atoms, and its marks are the means around their 10% and 90% points. Its count includes its share of the bonds, so a formally empty shell has one too.", "In our tests against measurement (in arXiv:1505.05245 and arXiv:2007.11150), r²SCAN put the d states of Zn and Cd 1.6 to 3.2 eV too high.", "Energies are from the Fermi level, and states are counted down to −12 eV, or −17 for Y 4d and Zn 3d. A shell may have gaps between its marks, so its centre is a mean and needn't be a level. Weight in a distant band can pull a mark far out, and the centre too.", "Densities of states are of both spins, and are converged to about 5%, except beside narrow peaks and in dips. Those at the Fermi level are averaged over about 0.1 eV, so beside a steep edge they take in its tail.", "The rest of the states lies in shells that aren't named, such as most elements' outer s, or in no orbital, as between the atoms. Most metals' empty p shells aren't projected on, so their neighbours' counts and shares take in part of that weight.", "The d shell of Y is wide enough to take in part of the neighbours' states, so its weight in the filled states and at the Fermi level can be too high."], "structure": {"cell": {"a": 4.105, "c": 8.859}, "sites": [["Y", "2c", "1/3", "2/3", 0.25], ["Ni", "4f", "1/3", "2/3", 0.5583], ["Zn", "2a", 0, 0, 0]], "relaxed_in": "r²SCAN", "starting_structure": "a calculated one from the Alexandria database"}, "values": {"filled_shells": {"Y 4d": {"electrons_per_atom": 2.3, "centre_eV": -2.36, "lower_mark_eV": -5.3, "upper_mark_eV": -0.4}, "Ni 3d": {"electrons_per_atom": 9.0, "centre_eV": -1.71, "lower_mark_eV": -2.9, "upper_mark_eV": -0.8}, "Zn 3d": {"electrons_per_atom": 9.9, "centre_eV": -7.28, "lower_mark_eV": -7.5, "upper_mark_eV": -7.0}}, "states_at_the_fermi_level_per_eV_per_atom": 0.54, "mean_states_per_eV_per_atom_in_ranges_from_the_fermi_level": {"−1.5 to 0 eV": 1.51, "−0.3 to 0 eV": 0.55, "0 to 0.3 eV": 0.49, "0 to 1.5 eV": 0.56}, "shares_at_the_fermi_level_percent": {"Ni 3d": 38, "Y 4d": 31, "Zn 3d": 1, "the rest": 30}, "states_at_the_fermi_level_per_eV_per_atom_of_its_element": {"Y 4d": 0.67, "Ni 3d": 0.41, "Zn 3d": 0.018}}, "ground_state": {"method": "r²SCAN", "program": "our DFT code", "energy_above_hull_meV_per_atom": 36, "magnetic_order": "none"}, "notes_on_the_results": {"notes": ["Within 1.5 eV of the Fermi level the density of states, per eV and atom and averaged over about 0.1 eV, is highest (3.52) at −1.00 eV. It stays above half of that from −1.68 to −0.83 eV, which reaches beyond those 1.5 eV. Within 1.5 eV of the Fermi level it is lowest (0.44) at +0.30 eV."]}, "run_times": {"this_property": ["Our DFT code, r²SCAN single point with density of states (8 atoms, 400 k-points, 2,888-point k-mesh for the density of states): 27 s on 4 vCPUs (AMD EPYC)."]}}